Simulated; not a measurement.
{"formula": "Rb2PdBr4Cl2", "space_group": "I4/mmm", "property": "Bader charges", "method": {"name": "r²SCAN+rVV10, with Bader's analysis of the density", "program": "our DFT code", "known_error": "In our tests on over 100 crystals, our DFT code's and VASP's mean charges of an element differed by 0.01 e in the median, and by about 0.3 e at most, in perchlorates, where our DFT code's match a calculation with all the electrons."}, "notes": ["A Bader charge is not an oxidation state: in a salt it's usually smaller, and in an alloy it also counts how the atoms share the space.", "Our own script averages the atoms' charges, and gives any maximum of the density on a bond between two like atoms of a non-metal or metalloid to those atoms."], "caution": "The crystal's structure or ground state is in some doubt; see the notes after the results.", "structure": {"cell": {"a": 7.169, "c": 10.181}, "sites": [["Rb", "4d", 0, 0.5, 0.25], ["Pd", "2a", 0, 0, 0], ["Br", "8h", 0.2448, 0.2448, 0], ["Cl", "4e", 0, 0, 0.2294]], "relaxed_in": "r²SCAN+rVV10", "starting_structure": "a calculated one from the Alexandria database"}, "values": {"mean_charges_e": {"Rb": 0.86, "Pd": 0.82, "Br": -0.39, "Cl": -0.49}, "mean_basin_volumes_Å3": {"Rb": 27.0, "Pd": 13.6, "Br": 33.7, "Cl": 29.6}}, "ground_state": {"method": "r²SCAN+rVV10", "program": "our DFT code", "energy_above_hull_meV_per_atom": 4, "magnetic_order": "none"}, "notes_on_the_results": {"notes": ["The remaining notes are on the crystal's structure and ground state.", "In r²SCAN+rVV10, a gap as narrow as this crystal's is often half the real one, or less."]}, "run_times": {"this_property": ["Our DFT code, r²SCAN+rVV10 single point with Bader charges (9 atoms, 144 k-points): 15 s on 4 vCPUs (Intel Xeon)."]}}